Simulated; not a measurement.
{"formula": "NdIrGe", "space_group": "Pnma", "property": "plasma frequency and Fermi velocity", "method": {"name": "r²SCAN", "program": "Our DFT code and BoltzTraP2 26.3.1", "known_error": "In our tests on 28 metals, its plasma frequencies missed the measured ones by 13% in the median and were mostly too high, most of all in the magnets Fe and FeSn, at 1.7 and 2.6 times the measured."}, "notes": ["BoltzTraP2 interpolated the bands from 396 irreducible k-points. The sums over the Fermi surface are at 300 K, without spin–orbit coupling. The plasma frequency is Drude's, unscreened. All electrons are taken to have one mean free path λ, which isn't calculated. Correlations that make electrons heavier are left out.", "The remaining notes are on the crystal's structure and ground state.", "Nd is calculated as trivalent, with its 4f electrons held in the core, so their moment and levels are left out. Its PAW file is pslibrary's, regenerated with an added f projector that was set by agreement with VASP.", "The ground state's values with spin–orbit coupling are our DFT code's without it, plus the changes that VASP finds in r²SCAN, since our DFT code can't add it with our PAW files that hold 4f electrons in the core."], "caution": "The crystal's structure or ground state is in some doubt; see the notes after the results.", "structure": {"cell": {"a": 7.203, "b": 4.456, "c": 7.498}, "sites": [["Nd", "4c", 0.0164, 0.25, 0.1959], ["Ir", "4c", 0.3036, 0.25, 0.9094], ["Ge", "4c", 0.1779, 0.25, 0.585]], "relaxed_in": "r²SCAN", "starting_structure": "a calculated one from the Materials Project"}, "values": {"plasma_frequency_eV": 3.64, "rms_fermi_velocity_1e5_m_per_s": 4.28, "resistivity_times_mean_free_path_1e-16_ohm_m2": 17.0, "lowest_plasma_frequency_eV": 3.13, "highest_plasma_frequency_eV": 4.1, "resistivity_times_mean_free_path_along_best_axis_1e-16_ohm_m2": 14.0, "resistivity_times_mean_free_path_along_worst_axis_1e-16_ohm_m2": 22.9}, "ground_state": {"method": "r²SCAN", "program": "our DFT code", "energy_above_hull_meV_per_atom": 11, "magnetic_order_without_4f_moments": "none"}, "notes_on_the_results": {"notes": ["The plasma frequency is 4.10 eV along b, 3.62 along a and 3.13 along c, with a root mean square of 3.64. On their own k-mesh, these sums have 0.56 states per eV and atom at the Fermi level.", "The resistivity times λ is 14.0 × 10⁻¹⁶ Ω m² along b, 16.4 along a and 22.9 along c, with a harmonic mean of 17.0.", "The remaining notes are on the crystal's structure and ground state.", "Learned potentials relaxed some other structures of this formula and put them higher, and DFT didn't calculate them, so one may still be lower."]}, "run_times": {"this_property": ["Our DFT code, r²SCAN single point with band energies, 5 runs (12 atoms, 180 k-points): from 14 s (bands at 69 k-points) to 26 s (bands at 320 k-points) on 16 vCPUs (AMD EPYC), summing to 1.7 min.", "BoltzTraP2, band interpolation and Boltzmann transport, 3 runs (12 atoms, 8 bands): from 3 s (69 irreducible k-points) to 5 s (160 irreducible k-points) on 4 vCPUs (AMD EPYC), summing to 12 s.", "Together these used 28 vCPU-minutes."]}}